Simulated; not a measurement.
{"formula": "Fr2LiAmBr6", "space_group": "Fm-3m", "property": "band gap", "method": {"name": "HSE06, without phonons or spin–orbit coupling", "program": "our DFT code", "known_error": "We have no test on such magnets, and in our tests on four magnetic dioxides of actinides HSE06 missed the measured gap by 0.3 eV on average."}, "notes": ["The least direct gap is taken within one spin.", "With americium this gap may depend on the code: in our one test, of its diiodide, VASP's was 0.4 eV narrower than our DFT code's.", "Spin–orbit coupling, which is left out, splits a partly filled f shell, and may change this gap markedly.", "The remaining notes are on the crystal's structure and ground state.", "Nearly all the compounds of Am and Fr from which the hull is built are copies of like elements' compounds, so a missing competing phase is likelier than usual.", "A partly filled 5f shell has several states in r²SCAN, and a calculation can end in one that is up to 0.1 eV per atom above the lowest, with another gap and another ranking of the magnetic orders. In our tests against measurement, r²SCAN bound trivalent americium too weakly, by about 0.8 eV for each Am atom, and tetravalent by 0.4. So it can make americium divalent where it really isn't.", "The ground state's moments on americium are the spins alone, without the orbital moments that spin–orbit coupling brings. In trivalent americium, the usual kind, the orbital moment cancels the spin, so americium may really have no moment.", "r²SCAN puts the filled 5f levels of americium too high and the empty ones too low, so the real gap may be much wider than r²SCAN's, as it was by 1.5 to 2 eV in our tests of three dioxides.", "r²SCAN+rVV10 can choose the wrong magnetic order, or give one to a crystal that really has none."], "caution": "The crystal's structure or ground state is in some doubt; see the notes after the results.", "structure": {"cell": {"a": 11.124}, "sites": [["Fr", "8c", 0.25, 0.25, 0.25], ["Li", "4a", 0, 0, 0], ["Am", "4b", 0.5, 0.5, 0.5], ["Br", "24e", 0.2444, 0, 0]], "relaxed_in": "r²SCAN+rVV10", "starting_structure": "a guess, made by putting other elements into another crystal's structure, with its cell estimated from like compounds, by learned potentials and a fit to DFT's volumes"}, "values": {"band_gap_eV": 2.41, "gap_type": "indirect", "valence_top_at": "Γ", "conduction_bottom_at": "L", "least_direct_gap_eV": 2.47, "least_direct_gap_at": "L", "band_gap_with_spin_orbit_eV": null}, "ground_state": {"method": "r²SCAN+rVV10", "program": "our DFT code", "energy_above_hull_meV_per_atom": 0, "band_gap_eV": 0.42, "band_gap_with_spin_orbit_eV": 0.34, "magnetic_order": "ferromagnetic", "kind_of_order_is_decided_in_this_method": false}, "notes_on_the_results": {"notes": ["Both edges belong to the majority spin.", "HSE06 with spin–orbit coupling isn't set up here for magnets. The change that the coupling makes in r²SCAN+rVV10 would leave a gap of 2.34 eV, but what it does to this partly filled shell there needn't hold in HSE06.", "The remaining notes are on the crystal's structure and ground state.", "A distortion to a lower symmetry strains the crystal by up to 0.9% and shifts atoms by up to 0.02 Å, which is averaged out in the structure that is given."]}, "run_times": {"this_property": ["Our DFT code, HSE06 single point with band energies, 2 runs (10 atoms, 3×3×3 k-mesh, bands at 3 k-points, spin-polarised): 2.8 to 3.7 min each on 32 vCPUs (Intel Xeon).", "Our DFT code, PBEsol+U single point, 2 runs (10 atoms, 2×2×2 k-mesh, spin-polarised): 17 to 21 s each on 4 vCPUs (Intel Xeon).", "Our DFT code, PBEsol+U search for the lowest filling of the orbitals (10 atoms, 2×2×2 k-mesh, spin-polarised, light settings): 63 s on 4 vCPUs (Intel Xeon).", "Together these used 3.6 vCPU-hours."]}}